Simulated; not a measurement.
{"formula": "RbNaLiSb", "space_group": "R3m", "property": "spin–orbit splittings at the band edges", "method": {"name": "r²SCAN with spin–orbit coupling", "program": "dft", "known_error": "In our tests on 11 semiconductors with no atom heavier than tellurium, r²SCAN's split-off energies were typically 5% under the measured ones (in Carrier and Wei, arXiv:cond-mat/0403409), while its gaps are usually too narrow, and its spin splittings have had only one test against measurement (Sakano et al., arXiv:1205.3005)."}, "notes": ["The bands, and so the gap, were made self-consistent with spin–orbit coupling, with no atom moved.", "Coordinates of k are in the reciprocal axes of the conventional cell.", "The remaining notes are on the crystal's structure and ground state.", "With spin–orbit coupling a gap in r²SCAN+rVV10 is usually too narrow, so it needn't be nearer the real one than the gap without."], "caution": "The crystal's structure or ground state is in some doubt; see the notes after the results.", "structure": {"cell": {"a": 5.046, "c": 19.037}, "sites": [["Rb", "3a", 0, 0, 0], ["Na", "3a", 0, 0, 0.1837], ["Li", "3a", 0, 0, 0.4653], ["Sb", "3a", 0, 0, 0.7971]], "relaxed_in": "r²SCAN+rVV10", "starting_structure": "a calculated one from the Alexandria database"}, "values": {"r²SCAN_gap_without_the_coupling_eV": 0.52, "r²SCAN_gap_with_the_coupling_eV": 0.35, "valence_top_at": "zone-boundary point k = (0, 0, 1.5)", "conduction_bottom_at": "Γ", "valence_spin_splitting_meV": 0, "valence_spin_splitting_coefficient_α_eV_Å": "under 0.05", "conduction_spin_splitting_meV": 0, "conduction_spin_splitting_coefficient_α_eV_Å": 0.08}, "ground_state": {"method": "r²SCAN+rVV10", "program": "dft", "energy_above_hull_meV_per_atom": 59, "magnetic_order": "none"}, "notes_on_the_results": {"notes": ["Without the coupling, neither edge is a threefold level that lies clear of the other bands, so no split-off energy is given.", "Spins at the valence edge: the band's two branches lie within 1 meV of each other. Near the zone-boundary point k = (0, 0, 1.5) they have no splitting that is linear in k, or one with a coefficient under 0.05 eV Å.", "Spins at the conduction edge: the band's two branches lie within 1 meV of each other. Near Γ they part by 2αk, with a linear coefficient α of 0.08 eV Å across [0 0 1] and next to nothing along it. The spins circle round the point at right angles to k, in Rashba's pattern. Their component along any one axis makes up at most 50% of their squared length, with each direction of k weighted by its splitting squared. Rashba's pattern makes up 100% of the spins' squared length, with the same weights.", "The remaining notes are on the crystal's structure and ground state.", "In r²SCAN+rVV10, a gap as narrow as this crystal's is often half the real one, or less."]}, "run_times": {"this_property": ["r²SCAN single point, 2 runs (4 atoms): 8 s (320 k-points) and 9 s (108 k-points) on 4 vCPUs (Intel Xeon).", "r²SCAN single point with band energies, 2 runs (4 atoms, 196 k-points): 8 s (bands at 12 k-points) and 22 s (bands at 113 k-points) on 4 vCPUs (Intel Xeon).", "r²SCAN+SOC single point with band energies (4 atoms, 128 k-points, with a search for the band edges over many further k-points): 11 s on 16 vCPUs (Intel Xeon).", "Together these used 6.1 vCPU-minutes."]}}